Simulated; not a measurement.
{"series": "A free film of ZrO2 with faces that come from the fluorite cube's {110}, 8 layers of cations thick, at its crystal's own lattice, with 1 × (H2O taken up) on each face of the cell", "what_changes": "the phase and its face", "about": "These values are gathered from the members' own records, and the series may have further members that aren't given here. A pair of members is compared in the methods that have both. The methods disagree on it if two put it in opposite orders, each by more than any stated margin, and it's otherwise too close to tell if one is within that margin. Signs are counted likewise. A percentage is null where the mean size is within the margin. Agreement between methods doesn't show that they're right.", "quantities": [{"quantity": "the mean surface energy of its two faces, against free H2O at 0 K, in J/m²", "methods_and_checks": ["Single points, in VASP unless another code is named, on r²SCAN+rVV10 structures that the learned potential PET-MAD searched, at 0 K with static nuclei. One-shot HSE06 is HSE06's energy and levels on r²SCAN+rVV10's orbitals, without self-consistency. r²SCAN+rVV10's adsorption energies of water, with no vibrations, against 10 heats measured on oxides' powders: 39% off on average (our mark is 25%), and 10 are too large in size; the changes between them are 59% off (mark 50%), and 26 of 33 go the right way. This missed our marks. r²SCAN+rVV10's adsorption energies of water and ammonia, with no vibrations, against 6 from thermal desorption off single faces of TiO2 and MgO: 24% off on average (our mark is 25%), and 5 are too large in size; the changes between them are 40% off (mark 50%), and 6 of 6 go the right way. This met our marks. r²SCAN+rVV10's surface energies with water, against 7 measured on powders: 62% off on average (our mark is 25%), and 0 are too large in size; the changes between them are 92% off (mark 50%), and 13 of 17 go the right way. This missed our marks. A search with twice the effort, from another seed, found a lower form, by over 0.02 J/m², in 3 of 34 films with an ending or moved ions that keep their phase. The largest gain was 0.09 J/m², or 8% of their mean surface energy. The records give the forms so found, but a film with no such start may have missed as much."], "members": [{"member": "monoclinic (P2₁/c), (-101)", "r²SCAN+rVV10": 0.869, "r²SCAN": 0.676, "PBEsol": 0.641, "LDA": 0.748, "one-shot HSE06": 0.593}, {"member": "monoclinic (P2₁/c), (011)", "r²SCAN+rVV10": 0.866, "r²SCAN": 0.693, "PBEsol": 0.653, "LDA": 0.726, "one-shot HSE06": 0.613}, {"member": "monoclinic (P2₁/c), (110)", "r²SCAN+rVV10": 0.911, "r²SCAN": 0.746, "PBEsol": 0.655, "LDA": 0.693, "one-shot HSE06": 0.679}, {"member": "polar orthorhombic (Pca2₁), (011)", "note": "A film that we count as having left this phase is 0.13 J/m² lower in r²SCAN+rVV10. Its faces have over 11 μC/cm² of uncancelled charge. Any faces with which it leaves its phase are passed over, so its faces needn't be those that it has at other thicknesses. The bare film that its change counts from is only metastable, 0.37 J/m² over one that has left the phase, in r²SCAN+rVV10."}, {"member": "polar orthorhombic (Pca2₁), (101)", "note": "A film that we count as having left this phase is 0.19 J/m² lower in r²SCAN+rVV10. Its faces have over 11 μC/cm² of uncancelled charge. Any faces with which it leaves its phase are passed over, so its faces needn't be those that it has at other thicknesses. The bare film that its change counts from is only metastable, 0.24 J/m² over one that has left the phase, in r²SCAN+rVV10."}, {"member": "polar orthorhombic (Pca2₁), (110)", "r²SCAN+rVV10": 0.939, "r²SCAN": 0.756, "PBEsol": 0.698, "LDA": 0.766, "one-shot HSE06": 0.676}, {"member": "tetragonal (P4₂/nmc), (100)", "note": "A film that we count as having left this phase is 0.04 J/m² lower in r²SCAN+rVV10.", "r²SCAN+rVV10": 0.941, "r²SCAN": 0.753, "PBEsol": 0.681, "LDA": 0.763, "one-shot HSE06": 0.678}, {"member": "tetragonal (P4₂/nmc), (112)", "note": "A film that we count as having left this phase is 0.03 J/m² lower in r²SCAN+rVV10. The bare film that its change counts from is only metastable, 0.11 J/m² over one that has left the phase, in r²SCAN+rVV10.", "r²SCAN+rVV10": 0.908, "r²SCAN": 0.698, "PBEsol": 0.635, "LDA": 0.767, "one-shot HSE06": 0.59}], "agreement": {"margin": 0.02, "all methods": {"on_each_member's_sign": {"agree": 6, "disagree": 0}, "on_each_pair's_order": {"agree": 2, "disagree": 4, "too_close_to_tell": 9}}, "r²SCAN against r²SCAN+rVV10": {"on_each_member's_sign": {"agree": 6, "disagree": 0}, "on_each_pair's_order": {"agree": 9, "disagree": 0, "too_close_to_tell": 6}, "mean_difference": -0.185, "mean_absolute_difference_as_percent_of_the_mean_size": 20.5, "mean_absolute_difference_in_changes_between_members_as_percent_of_their_mean_size": 49.3}, "PBEsol against r²SCAN+rVV10": {"on_each_member's_sign": {"agree": 6, "disagree": 0}, "on_each_pair's_order": {"agree": 8, "disagree": 0, "too_close_to_tell": 7}, "mean_difference": -0.245, "mean_absolute_difference_as_percent_of_the_mean_size": 27.1, "mean_absolute_difference_in_changes_between_members_as_percent_of_their_mean_size": 69.9}, "LDA against r²SCAN+rVV10": {"on_each_member's_sign": {"agree": 6, "disagree": 0}, "on_each_pair's_order": {"agree": 5, "disagree": 2, "too_close_to_tell": 8}, "mean_difference": -0.162, "mean_absolute_difference_as_percent_of_the_mean_size": 17.9, "mean_absolute_difference_in_changes_between_members_as_percent_of_their_mean_size": 107.3}, "one-shot HSE06 against r²SCAN+rVV10": {"on_each_member's_sign": {"agree": 6, "disagree": 0}, "on_each_pair's_order": {"agree": 8, "disagree": 1, "too_close_to_tell": 6}, "mean_difference": -0.268, "mean_absolute_difference_as_percent_of_the_mean_size": 29.5, "mean_absolute_difference_in_changes_between_members_as_percent_of_their_mean_size": 84.9}}}, {"quantity": "the film's energy over the compound's usual crystal, against free H2O at 0 K, in meV per cation", "methods_and_checks": ["Single points, in VASP unless another code is named, on r²SCAN+rVV10 structures that the learned potential PET-MAD searched, at 0 K with static nuclei. One-shot HSE06 is HSE06's energy and levels on r²SCAN+rVV10's orbitals, without self-consistency. r²SCAN+rVV10's adsorption energies of water, with no vibrations, against 10 heats measured on oxides' powders: 39% off on average (our mark is 25%), and 10 are too large in size; the changes between them are 59% off (mark 50%), and 26 of 33 go the right way. This missed our marks. r²SCAN+rVV10's adsorption energies of water and ammonia, with no vibrations, against 6 from thermal desorption off single faces of TiO2 and MgO: 24% off on average (our mark is 25%), and 5 are too large in size; the changes between them are 40% off (mark 50%), and 6 of 6 go the right way. This met our marks. r²SCAN+rVV10's surface energies with water, against 7 measured on powders: 62% off on average (our mark is 25%), and 0 are too large in size; the changes between them are 92% off (mark 50%), and 13 of 17 go the right way. This missed our marks. A search with twice the effort, from another seed, found a lower form, by over 0.02 J/m², in 3 of 34 films with an ending or moved ions that keep their phase. The largest gain was 0.09 J/m², or 8% of their mean surface energy. The records give the forms so found, but a film with no such start may have missed as much."], "members": [{"member": "monoclinic (P2₁/c), (-101)", "r²SCAN+rVV10": 239.9, "r²SCAN": 186.5, "PBEsol": 176.9, "LDA": 206.5, "one-shot HSE06": 163.7}, {"member": "monoclinic (P2₁/c), (011)", "r²SCAN+rVV10": 256.3, "r²SCAN": 205.1, "PBEsol": 193.3, "LDA": 215.0, "one-shot HSE06": 181.5}, {"member": "monoclinic (P2₁/c), (110)", "r²SCAN+rVV10": 274.0, "r²SCAN": 224.3, "PBEsol": 197.0, "LDA": 208.2, "one-shot HSE06": 204.3}, {"member": "polar orthorhombic (Pca2₁), (011)", "note": "A film that we count as having left this phase is 0.13 J/m² lower in r²SCAN+rVV10. Its faces have over 11 μC/cm² of uncancelled charge. Any faces with which it leaves its phase are passed over, so its faces needn't be those that it has at other thicknesses. The bare film that its change counts from is only metastable, 0.37 J/m² over one that has left the phase, in r²SCAN+rVV10.", "r²SCAN+rVV10": 362.5, "r²SCAN": 320.7, "PBEsol": 301.4, "LDA": 314.1, "one-shot HSE06": 309.3}, {"member": "polar orthorhombic (Pca2₁), (101)", "note": "A film that we count as having left this phase is 0.19 J/m² lower in r²SCAN+rVV10. Its faces have over 11 μC/cm² of uncancelled charge. Any faces with which it leaves its phase are passed over, so its faces needn't be those that it has at other thicknesses. The bare film that its change counts from is only metastable, 0.24 J/m² over one that has left the phase, in r²SCAN+rVV10.", "r²SCAN+rVV10": 382.7, "r²SCAN": 339.5, "PBEsol": 318.6, "LDA": 333.7, "one-shot HSE06": 322.3}, {"member": "polar orthorhombic (Pca2₁), (110)", "r²SCAN+rVV10": 307.1, "r²SCAN": 269.1, "PBEsol": 254.6, "LDA": 262.2, "one-shot HSE06": 258.4}, {"member": "tetragonal (P4₂/nmc), (100)", "note": "A film that we count as having left this phase is 0.04 J/m² lower in r²SCAN+rVV10.", "r²SCAN+rVV10": 335.6, "r²SCAN": 299.7, "PBEsol": 277.6, "LDA": 277.5, "one-shot HSE06": 294.5}, {"member": "tetragonal (P4₂/nmc), (112)", "note": "A film that we count as having left this phase is 0.03 J/m² lower in r²SCAN+rVV10. The bare film that its change counts from is only metastable, 0.11 J/m² over one that has left the phase, in r²SCAN+rVV10.", "r²SCAN+rVV10": 322.9, "r²SCAN": 281.1, "PBEsol": 261.8, "LDA": 276.2, "one-shot HSE06": 266.8}], "agreement": {"margin": 3.0, "all methods": {"on_each_member's_sign": {"agree": 8, "disagree": 0}, "on_each_pair's_order": {"agree": 25, "disagree": 1, "too_close_to_tell": 2}}, "r²SCAN against r²SCAN+rVV10": {"on_each_member's_sign": {"agree": 8, "disagree": 0}, "on_each_pair's_order": {"agree": 28, "disagree": 0}, "mean_difference": -44.4, "mean_absolute_difference_as_percent_of_the_mean_size": 14.3, "mean_absolute_difference_in_changes_between_members_as_percent_of_their_mean_size": 12.3}, "PBEsol against r²SCAN+rVV10": {"on_each_member's_sign": {"agree": 8, "disagree": 0}, "on_each_pair's_order": {"agree": 28, "disagree": 0}, "mean_difference": -62.5, "mean_absolute_difference_as_percent_of_the_mean_size": 20.1, "mean_absolute_difference_in_changes_between_members_as_percent_of_their_mean_size": 12.1}, "LDA against r²SCAN+rVV10": {"on_each_member's_sign": {"agree": 8, "disagree": 0}, "on_each_pair's_order": {"agree": 25, "disagree": 1, "too_close_to_tell": 2}, "mean_difference": -48.5, "mean_absolute_difference_as_percent_of_the_mean_size": 15.6, "mean_absolute_difference_in_changes_between_members_as_percent_of_their_mean_size": 18.8}, "one-shot HSE06 against r²SCAN+rVV10": {"on_each_member's_sign": {"agree": 8, "disagree": 0}, "on_each_pair's_order": {"agree": 28, "disagree": 0}, "mean_difference": -60.0, "mean_absolute_difference_as_percent_of_the_mean_size": 19.4, "mean_absolute_difference_in_changes_between_members_as_percent_of_their_mean_size": 24.8}}}, {"quantity": "the film's gap, in eV", "methods_and_checks": ["Single points, in VASP unless another code is named, on r²SCAN+rVV10 structures that the learned potential PET-MAD searched, at 0 K with static nuclei. One-shot HSE06 is HSE06's energy and levels on r²SCAN+rVV10's orbitals, without self-consistency. The crystals' ionisation energies in HSE06, one-shot or self-consistent, against 9 from photoemission on oxides and GaN: 7% off on average (our mark is 10%), and 3 are too large in size; the changes between them are 71% off (mark 50%), and 24 of 27 go the right way. This missed our marks. A search with twice the effort, from another seed, found a lower form, by over 0.02 J/m², in 3 of 34 films with an ending or moved ions that keep their phase. The largest gain was 0.09 J/m², or 8% of their mean surface energy. The records give the forms so found, but a film with no such start may have missed as much. With hydrogen on the faces, the levels depend on which of several nearly tied arrangements is lowest. In 33 of our first 94 watered films with several forms, those within 0.1 eV of each other differed by over 0.5 eV in the vacuum's step, and by up to 1.9 eV, or 30% of an ionisation energy. One-shot gaps are wider than self-consistent ones by 10% in TiO2, 32% in CeO2, and within 5% of them in our other compounds that had both."], "members": [{"member": "monoclinic (P2₁/c), (-101)", "r²SCAN+rVV10": 4.26, "one-shot HSE06": 5.46}, {"member": "monoclinic (P2₁/c), (011)", "r²SCAN+rVV10": 4.28, "one-shot HSE06": 5.46}, {"member": "monoclinic (P2₁/c), (110)", "r²SCAN+rVV10": 4.23, "one-shot HSE06": 5.44}, {"member": "polar orthorhombic (Pca2₁), (011)", "note": "A film that we count as having left this phase is 0.13 J/m² lower in r²SCAN+rVV10. Its faces have over 11 μC/cm² of uncancelled charge. Any faces with which it leaves its phase are passed over, so its faces needn't be those that it has at other thicknesses. The bare film that its change counts from is only metastable, 0.37 J/m² over one that has left the phase, in r²SCAN+rVV10.", "r²SCAN+rVV10": 3.22, "one-shot HSE06": 4.46}, {"member": "polar orthorhombic (Pca2₁), (101)", "note": "A film that we count as having left this phase is 0.19 J/m² lower in r²SCAN+rVV10. Its faces have over 11 μC/cm² of uncancelled charge. Any faces with which it leaves its phase are passed over, so its faces needn't be those that it has at other thicknesses. The bare film that its change counts from is only metastable, 0.24 J/m² over one that has left the phase, in r²SCAN+rVV10.", "r²SCAN+rVV10": 3.08, "one-shot HSE06": 4.31}, {"member": "polar orthorhombic (Pca2₁), (110)", "r²SCAN+rVV10": 4.36, "one-shot HSE06": 5.59}, {"member": "tetragonal (P4₂/nmc), (100)", "note": "A film that we count as having left this phase is 0.04 J/m² lower in r²SCAN+rVV10.", "r²SCAN+rVV10": 4.47, "one-shot HSE06": 5.72}, {"member": "tetragonal (P4₂/nmc), (112)", "note": "A film that we count as having left this phase is 0.03 J/m² lower in r²SCAN+rVV10. The bare film that its change counts from is only metastable, 0.11 J/m² over one that has left the phase, in r²SCAN+rVV10.", "r²SCAN+rVV10": 4.46, "one-shot HSE06": 5.72}], "agreement": {"margin": 0.05, "one-shot HSE06 against r²SCAN+rVV10": {"on_each_member's_sign": {"agree": 8, "disagree": 0}, "on_each_pair's_order": {"agree": 24, "disagree": 0, "too_close_to_tell": 4}, "mean_difference": 1.22, "mean_absolute_difference_as_percent_of_the_mean_size": 30.3, "mean_absolute_difference_in_changes_between_members_as_percent_of_their_mean_size": 5.5}}}, {"quantity": "the crystal's ionisation energy through the film's faces, as their mean, in eV", "methods_and_checks": ["Single points, in VASP unless another code is named, on r²SCAN+rVV10 structures that the learned potential PET-MAD searched, at 0 K with static nuclei. One-shot HSE06 is HSE06's energy and levels on r²SCAN+rVV10's orbitals, without self-consistency. The crystals' ionisation energies in HSE06, one-shot or self-consistent, against 9 from photoemission on oxides and GaN: 7% off on average (our mark is 10%), and 3 are too large in size; the changes between them are 71% off (mark 50%), and 24 of 27 go the right way. This missed our marks. A search with twice the effort, from another seed, found a lower form, by over 0.02 J/m², in 3 of 34 films with an ending or moved ions that keep their phase. The largest gain was 0.09 J/m², or 8% of their mean surface energy. The records give the forms so found, but a film with no such start may have missed as much. With hydrogen on the faces, the levels depend on which of several nearly tied arrangements is lowest. In 33 of our first 94 watered films with several forms, those within 0.1 eV of each other differed by over 0.5 eV in the vacuum's step, and by up to 1.9 eV, or 30% of an ionisation energy. One-shot gaps are wider than self-consistent ones by 10% in TiO2, 32% in CeO2, and within 5% of them in our other compounds that had both."], "members": [{"member": "monoclinic (P2₁/c), (-101)", "r²SCAN+rVV10": 6.99, "one-shot HSE06": 7.72}, {"member": "monoclinic (P2₁/c), (011)", "r²SCAN+rVV10": 6.16, "one-shot HSE06": 6.89}, {"member": "monoclinic (P2₁/c), (110)", "r²SCAN+rVV10": 6.87, "one-shot HSE06": 7.6}, {"member": "polar orthorhombic (Pca2₁), (011)", "note": "A film that we count as having left this phase is 0.13 J/m² lower in r²SCAN+rVV10. Its faces have over 11 μC/cm² of uncancelled charge. Any faces with which it leaves its phase are passed over, so its faces needn't be those that it has at other thicknesses. The bare film that its change counts from is only metastable, 0.37 J/m² over one that has left the phase, in r²SCAN+rVV10."}, {"member": "polar orthorhombic (Pca2₁), (101)", "note": "A film that we count as having left this phase is 0.19 J/m² lower in r²SCAN+rVV10. Its faces have over 11 μC/cm² of uncancelled charge. Any faces with which it leaves its phase are passed over, so its faces needn't be those that it has at other thicknesses. The bare film that its change counts from is only metastable, 0.24 J/m² over one that has left the phase, in r²SCAN+rVV10."}, {"member": "polar orthorhombic (Pca2₁), (110)", "r²SCAN+rVV10": 6.37, "one-shot HSE06": 7.12}, {"member": "tetragonal (P4₂/nmc), (100)", "note": "A film that we count as having left this phase is 0.04 J/m² lower in r²SCAN+rVV10.", "r²SCAN+rVV10": 6.76, "one-shot HSE06": 7.47}, {"member": "tetragonal (P4₂/nmc), (112)", "note": "A film that we count as having left this phase is 0.03 J/m² lower in r²SCAN+rVV10. The bare film that its change counts from is only metastable, 0.11 J/m² over one that has left the phase, in r²SCAN+rVV10.", "r²SCAN+rVV10": 7.67, "one-shot HSE06": 8.39}], "agreement": {"margin": 0.05, "one-shot HSE06 against r²SCAN+rVV10": {"on_each_member's_sign": {"agree": 6, "disagree": 0}, "on_each_pair's_order": {"agree": 15, "disagree": 0}, "mean_difference": 0.728, "mean_absolute_difference_as_percent_of_the_mean_size": 10.7, "mean_absolute_difference_in_changes_between_members_as_percent_of_their_mean_size": 2.4}}}, {"quantity": "the energy of the change from the bare film, against free H2O at 0 K, in eV for each (H2O taken up)", "methods_and_checks": ["Single points, in VASP unless another code is named, on r²SCAN+rVV10 structures that the learned potential PET-MAD searched, at 0 K with static nuclei. One-shot HSE06 is HSE06's energy and levels on r²SCAN+rVV10's orbitals, without self-consistency. r²SCAN+rVV10's adsorption energies of water, with no vibrations, against 10 heats measured on oxides' powders: 39% off on average (our mark is 25%), and 10 are too large in size; the changes between them are 59% off (mark 50%), and 26 of 33 go the right way. This missed our marks. r²SCAN+rVV10's adsorption energies of water and ammonia, with no vibrations, against 6 from thermal desorption off single faces of TiO2 and MgO: 24% off on average (our mark is 25%), and 5 are too large in size; the changes between them are 40% off (mark 50%), and 6 of 6 go the right way. This met our marks. r²SCAN+rVV10's surface energies with water, against 7 measured on powders: 62% off on average (our mark is 25%), and 0 are too large in size; the changes between them are 92% off (mark 50%), and 13 of 17 go the right way. This missed our marks. A search with twice the effort, from another seed, found a lower form, by over 0.02 J/m², in 3 of 34 films with an ending or moved ions that keep their phase. The largest gain was 0.09 J/m², or 8% of their mean surface energy. The records give the forms so found, but a film with no such start may have missed as much."], "members": [{"member": "monoclinic (P2₁/c), (-101)", "r²SCAN+rVV10": -1.734, "r²SCAN": -1.744, "PBEsol": -1.547, "LDA": -1.697, "one-shot HSE06": -1.71}, {"member": "monoclinic (P2₁/c), (011)", "r²SCAN+rVV10": -2.215, "r²SCAN": -2.121, "PBEsol": -1.982, "LDA": -2.279, "one-shot HSE06": -2.066}, {"member": "monoclinic (P2₁/c), (110)", "r²SCAN+rVV10": -1.925, "r²SCAN": -1.794, "PBEsol": -1.726, "LDA": -2.094, "one-shot HSE06": -1.667}, {"member": "polar orthorhombic (Pca2₁), (011)", "note": "A film that we count as having left this phase is 0.13 J/m² lower in r²SCAN+rVV10. Its faces have over 11 μC/cm² of uncancelled charge. Any faces with which it leaves its phase are passed over, so its faces needn't be those that it has at other thicknesses. The bare film that its change counts from is only metastable, 0.37 J/m² over one that has left the phase, in r²SCAN+rVV10.", "r²SCAN+rVV10": -1.953, "r²SCAN": -1.825, "PBEsol": -1.722, "LDA": -2.063, "one-shot HSE06": -1.725}, {"member": "polar orthorhombic (Pca2₁), (101)", "note": "A film that we count as having left this phase is 0.19 J/m² lower in r²SCAN+rVV10. Its faces have over 11 μC/cm² of uncancelled charge. Any faces with which it leaves its phase are passed over, so its faces needn't be those that it has at other thicknesses. The bare film that its change counts from is only metastable, 0.24 J/m² over one that has left the phase, in r²SCAN+rVV10.", "r²SCAN+rVV10": -2.177, "r²SCAN": -2.083, "PBEsol": -1.998, "LDA": -2.333, "one-shot HSE06": -2.041}, {"member": "polar orthorhombic (Pca2₁), (110)", "r²SCAN+rVV10": -2.194, "r²SCAN": -2.084, "PBEsol": -1.923, "LDA": -2.219, "one-shot HSE06": -1.985}, {"member": "tetragonal (P4₂/nmc), (112)", "note": "A film that we count as having left this phase is 0.03 J/m² lower in r²SCAN+rVV10. The bare film that its change counts from is only metastable, 0.11 J/m² over one that has left the phase, in r²SCAN+rVV10.", "r²SCAN+rVV10": -2.31, "r²SCAN": -2.212, "PBEsol": -2.147, "LDA": -2.468, "one-shot HSE06": -2.177}], "agreement": {"margin": 0.03, "all methods": {"on_each_member's_sign": {"agree": 7, "disagree": 0}, "on_each_pair's_order": {"agree": 15, "disagree": 3, "too_close_to_tell": 3}}, "r²SCAN against r²SCAN+rVV10": {"on_each_member's_sign": {"agree": 7, "disagree": 0}, "on_each_pair's_order": {"agree": 18, "disagree": 0, "too_close_to_tell": 3}, "mean_difference": 0.0921, "mean_absolute_difference_as_percent_of_the_mean_size": 4.6, "mean_absolute_difference_in_changes_between_members_as_percent_of_their_mean_size": 19.9}, "PBEsol against r²SCAN+rVV10": {"on_each_member's_sign": {"agree": 7, "disagree": 0}, "on_each_pair's_order": {"agree": 17, "disagree": 0, "too_close_to_tell": 4}, "mean_difference": 0.209, "mean_absolute_difference_as_percent_of_the_mean_size": 10.1, "mean_absolute_difference_in_changes_between_members_as_percent_of_their_mean_size": 18.7}, "LDA against r²SCAN+rVV10": {"on_each_member's_sign": {"agree": 7, "disagree": 0}, "on_each_pair's_order": {"agree": 17, "disagree": 1, "too_close_to_tell": 3}, "mean_difference": -0.0921, "mean_absolute_difference_as_percent_of_the_mean_size": 5.0, "mean_absolute_difference_in_changes_between_members_as_percent_of_their_mean_size": 38.3}, "one-shot HSE06 against r²SCAN+rVV10": {"on_each_member's_sign": {"agree": 7, "disagree": 0}, "on_each_pair's_order": {"agree": 15, "disagree": 1, "too_close_to_tell": 5}, "mean_difference": 0.162, "mean_absolute_difference_as_percent_of_the_mean_size": 7.8, "mean_absolute_difference_in_changes_between_members_as_percent_of_their_mean_size": 37.9}}}, {"quantity": "the mean surface stress, in N/m", "methods_and_checks": ["Single points, in VASP unless another code is named, on r²SCAN+rVV10 structures that the learned potential PET-MAD searched, at 0 K with static nuclei. One-shot HSE06 is HSE06's energy and levels on r²SCAN+rVV10's orbitals, without self-consistency. It hasn't been checked against measurements. A search with twice the effort, from another seed, found a lower form, by over 0.02 J/m², in 3 of 34 films with an ending or moved ions that keep their phase. The largest gain was 0.09 J/m², or 8% of their mean surface energy. The records give the forms so found, but a film with no such start may have missed as much."], "members": [{"member": "monoclinic (P2₁/c), (-101)", "r²SCAN+rVV10": 1.34}, {"member": "monoclinic (P2₁/c), (011)", "r²SCAN+rVV10": -0.09}, {"member": "monoclinic (P2₁/c), (110)", "r²SCAN+rVV10": -0.8}, {"member": "polar orthorhombic (Pca2₁), (011)", "note": "A film that we count as having left this phase is 0.13 J/m² lower in r²SCAN+rVV10. Its faces have over 11 μC/cm² of uncancelled charge. Any faces with which it leaves its phase are passed over, so its faces needn't be those that it has at other thicknesses. The bare film that its change counts from is only metastable, 0.37 J/m² over one that has left the phase, in r²SCAN+rVV10."}, {"member": "polar orthorhombic (Pca2₁), (101)", "note": "A film that we count as having left this phase is 0.19 J/m² lower in r²SCAN+rVV10. Its faces have over 11 μC/cm² of uncancelled charge. Any faces with which it leaves its phase are passed over, so its faces needn't be those that it has at other thicknesses. The bare film that its change counts from is only metastable, 0.24 J/m² over one that has left the phase, in r²SCAN+rVV10."}, {"member": "polar orthorhombic (Pca2₁), (110)", "r²SCAN+rVV10": -0.29}, {"member": "tetragonal (P4₂/nmc), (100)", "note": "A film that we count as having left this phase is 0.04 J/m² lower in r²SCAN+rVV10.", "r²SCAN+rVV10": 0.18}, {"member": "tetragonal (P4₂/nmc), (112)", "note": "A film that we count as having left this phase is 0.03 J/m² lower in r²SCAN+rVV10. The bare film that its change counts from is only metastable, 0.11 J/m² over one that has left the phase, in r²SCAN+rVV10.", "r²SCAN+rVV10": 0.52}]}, {"quantity": "the vacuum's level beside the polarisation's negative face, over that beside its positive one, in eV", "methods_and_checks": ["Single points, in VASP unless another code is named, on r²SCAN+rVV10 structures that the learned potential PET-MAD searched, at 0 K with static nuclei. One-shot HSE06 is HSE06's energy and levels on r²SCAN+rVV10's orbitals, without self-consistency. It hasn't been checked against measurements. A search with twice the effort, from another seed, found a lower form, by over 0.02 J/m², in 3 of 34 films with an ending or moved ions that keep their phase. The largest gain was 0.09 J/m², or 8% of their mean surface energy. The records give the forms so found, but a film with no such start may have missed as much. With hydrogen on the faces, the levels depend on which of several nearly tied arrangements is lowest. In 33 of our first 94 watered films with several forms, those within 0.1 eV of each other differed by over 0.5 eV in the vacuum's step, and by up to 1.9 eV, or 30% of an ionisation energy."], "members": [{"member": "polar orthorhombic (Pca2₁), (011)", "note": "A film that we count as having left this phase is 0.13 J/m² lower in r²SCAN+rVV10. Its faces have over 11 μC/cm² of uncancelled charge. Any faces with which it leaves its phase are passed over, so its faces needn't be those that it has at other thicknesses. The bare film that its change counts from is only metastable, 0.37 J/m² over one that has left the phase, in r²SCAN+rVV10.", "r²SCAN+rVV10": 1.92, "r²SCAN": 1.92, "PBEsol": 1.75, "LDA": 1.77}, {"member": "polar orthorhombic (Pca2₁), (101)", "note": "A film that we count as having left this phase is 0.19 J/m² lower in r²SCAN+rVV10. Its faces have over 11 μC/cm² of uncancelled charge. Any faces with which it leaves its phase are passed over, so its faces needn't be those that it has at other thicknesses. The bare film that its change counts from is only metastable, 0.24 J/m² over one that has left the phase, in r²SCAN+rVV10.", "r²SCAN+rVV10": 1.61, "r²SCAN": 1.61, "PBEsol": 1.45, "LDA": 1.45}], "agreement": {"margin": 0.05, "all methods": {"on_each_member's_sign": {"agree": 2, "disagree": 0}, "on_each_pair's_order": {"agree": 1, "disagree": 0}}, "r²SCAN against r²SCAN+rVV10": {"on_each_member's_sign": {"agree": 2, "disagree": 0}, "on_each_pair's_order": {"agree": 1, "disagree": 0}, "mean_difference": 0.0, "mean_absolute_difference_as_percent_of_the_mean_size": 0.0, "mean_absolute_difference_in_changes_between_members_as_percent_of_their_mean_size": 0.0}, "PBEsol against r²SCAN+rVV10": {"on_each_member's_sign": {"agree": 2, "disagree": 0}, "on_each_pair's_order": {"agree": 1, "disagree": 0}, "mean_difference": -0.165, "mean_absolute_difference_as_percent_of_the_mean_size": 9.3, "mean_absolute_difference_in_changes_between_members_as_percent_of_their_mean_size": 3.2}, "LDA against r²SCAN+rVV10": {"on_each_member's_sign": {"agree": 2, "disagree": 0}, "on_each_pair's_order": {"agree": 1, "disagree": 0}, "mean_difference": -0.155, "mean_absolute_difference_as_percent_of_the_mean_size": 8.8, "mean_absolute_difference_in_changes_between_members_as_percent_of_their_mean_size": 3.2}}}, {"quantity": "the polar shift in the film's middle, as a percentage of the crystal's", "methods_and_checks": ["Single points, in VASP unless another code is named, on r²SCAN+rVV10 structures that the learned potential PET-MAD searched, at 0 K with static nuclei. One-shot HSE06 is HSE06's energy and levels on r²SCAN+rVV10's orbitals, without self-consistency. It hasn't been checked against measurements. A search with twice the effort, from another seed, found a lower form, by over 0.02 J/m², in 3 of 34 films with an ending or moved ions that keep their phase. The largest gain was 0.09 J/m², or 8% of their mean surface energy. The records give the forms so found, but a film with no such start may have missed as much. With hydrogen on the faces, the levels depend on which of several nearly tied arrangements is lowest. In 33 of our first 94 watered films with several forms, those within 0.1 eV of each other differed by over 0.5 eV in the vacuum's step, and by up to 1.9 eV, or 30% of an ionisation energy."], "members": [{"member": "polar orthorhombic (Pca2₁), (011)", "note": "A film that we count as having left this phase is 0.13 J/m² lower in r²SCAN+rVV10. Its faces have over 11 μC/cm² of uncancelled charge. Any faces with which it leaves its phase are passed over, so its faces needn't be those that it has at other thicknesses. The bare film that its change counts from is only metastable, 0.37 J/m² over one that has left the phase, in r²SCAN+rVV10.", "r²SCAN+rVV10": 61.0}, {"member": "polar orthorhombic (Pca2₁), (101)", "note": "A film that we count as having left this phase is 0.19 J/m² lower in r²SCAN+rVV10. Its faces have over 11 μC/cm² of uncancelled charge. Any faces with which it leaves its phase are passed over, so its faces needn't be those that it has at other thicknesses. The bare film that its change counts from is only metastable, 0.24 J/m² over one that has left the phase, in r²SCAN+rVV10.", "r²SCAN+rVV10": 48.0}, {"member": "polar orthorhombic (Pca2₁), (110)", "r²SCAN+rVV10": 94.0}]}]}